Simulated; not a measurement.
{"formula": "CrNpF6", "space_group": "R-3", "property": "effective masses", "method": {"name": "r²SCAN+U without spin–orbit coupling or phonons, as the bare bands' conductivity masses, averaged over each edge's carriers at 300 K", "program": "The DFT code and BoltzTraP2 26.3.1"}, "notes": ["A carrier's mass is the harmonic mean over directions.", "The distance to the next band is the least at one k-point, among the states within 0.1 eV of the edge.", "A density-of-states mass is that of one band with both spins which would hold as many carriers.", "The moments are held in their order, which a real crystal may have lost at 300 K. Another order, even of nearly the same energy, can halve or double a heavy mass.", "These masses can depend strongly on the U, and with the same U two codes differed by a quarter in one of our tests. Real carriers in such a crystal may hop as small polarons, which are left out.", "In reality an actinide's 5f bands are much changed by spin–orbit coupling and by correlation, which are left out, so the figures for any edge that is made of them are only a rough guide.", "Coordinates of k are in the reciprocal axes of the conventional cell.", "The remaining notes are on the crystal's structure and ground state.", "A partly filled 5f shell has several states in r²SCAN, and a calculation can end in one that is up to 0.1 eV per atom above the lowest, with another gap and another ranking of the magnetic orders. An order of the 5f electrons can distort a crystal far more here than it really does: in our tests it strained a cubic one by 3.5%.", "The ground state's moments on neptunium are the spins alone, without the orbital moments that spin–orbit coupling brings. The real moments on neptunium, and their order, may be quite different, or they may vanish.", "r²SCAN puts the filled 5f levels of neptunium too high and the empty ones too low, so the real gap may be much wider than r²SCAN's, as it was by 1.5 to 2 eV in our tests of three dioxides.", "With spin–orbit coupling a gap in r²SCAN+U is usually too narrow, so it needn't be nearer the real one than the gap without.", "r²SCAN+U can choose the wrong magnetic order, or give one to a crystal that really has none."], "caution": "Some of these results are doubtful; see the notes after them.", "values": {"electron_mass_mₑ": 2.5, "electron_masses_by_direction_mₑ": {"in the ab plane": 2.5, "along c": 2.4}, "electron_density_of_states_mass_mₑ": 5.0, "effective_density_of_conduction_states_at_300_K_per_cm3": 2.8e+20, "conduction_bottom_at": "zone-boundary point k = (0, 0.5, 1)", "distance_to_the_next_conduction_band_of_its_spin_eV": 0.0, "distance_to_the_conduction_bottom_of_the_other_spin_eV": 1.11, "hole_mass_mₑ": 29, "hole_masses_by_direction_mₑ": {"in the ab plane": 32, "along c": 24}, "hole_density_of_states_mass_mₑ": 21, "effective_density_of_valence_states_at_300_K_per_cm3": 2.5e+21, "valence_top_at": "Γ", "distance_to_the_next_valence_band_of_its_spin_eV": 0.13, "distance_to_the_valence_top_of_the_other_spin_eV": "over 3"}, "structure": {"cell": {"a": 5.237, "c": 15.214}, "sites": [["Cr", "3a", 0, 0, 0], ["Np", "3b", 0, 0, 0.5], ["F", "18f", 0.002, 0.296, 0.0748]], "relaxed_in": "r²SCAN+U (U = 1 eV on Cr)", "starting_structure": "a calculated one from the Alexandria database"}, "ground_state": {"method": "r²SCAN+U", "program": "dft", "energy_above_hull_meV_per_atom": 87, "magnetic_order": "ferromagnetic", "kind_of_order_is_decided_in_this_method": false}, "notes_on_the_results": {"notes": ["The valence band comes within 0.02 eV of its top at the zone-boundary point k = (0, 0.5, 1) too.", "Holes, whose edge lies at Γ: 31.6 mₑ in the ab plane and 24.2 along c, with a harmonic mean of 28.7. Their band comes within 0.02 eV of that edge at the zone-boundary point k = (0, 0.5, 1), where the gap counts as direct. Their density-of-states mass, that of one band with both spins which would hold as many carriers as all their valleys do, is 21.4 mₑ. At the edge's own wavevector, the next band of its spin lies 0.21 eV lower. Among the states within 0.1 eV of the edge, that vertical distance falls to about 0.13 eV. The other spin's edge lies about 5.19 eV lower.", "The gap of these bands, 1.09 eV, is well under HSE06's, 2.52, so their edges may be other states than the real ones, or have other shapes.", "The remaining notes are on the crystal's structure and ground state.", "The crystal's relaxation began in space group C2/m with 8 atoms in the primitive cell, and didn't keep that symmetry, though it ended within 0.03 Å of some that it had lacked."], "on_the_method": {"known_error": "We have no test on magnets or on bands as narrow as its holes', whose masses depend strongly on the functional and the U, and whose real carriers often hop as small polarons."}}, "run_times": {"this_property": ["r²SCAN+U single point with band energies, 5 runs (8 atoms, 7×7×7 k-mesh, spin-polarised): from 43 s (bands at 226 k-points) to 61 s (bands at 270 k-points) on 16 vCPUs (Intel Xeon), summing to 4.2 min.", "BoltzTraP2, band interpolation and Boltzmann transport (8 atoms, 6 bands, 753 irreducible k-points): 25 s on 4 vCPUs (AMD EPYC).", "Together these used 70 vCPU-minutes."]}}